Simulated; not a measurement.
{"formula": "ZnSeO3", "space_group": "Pbca", "property": "dielectric response", "method": {"name": "r²SCAN perturbation theory, at 0 K", "program": "dft", "known_error": "In our tests against measurements, in r²SCAN, electronic permittivities of main-group and closed-shell compounds were typically 4% too high (65 crystals), and static ones under 20 were 4% off (85, mostly measured at room temperature)."}, "notes": ["The indices and the reflectance, at normal incidence, hold well below the gap and above the vibrations, and the polarisability is by Clausius and Mossotti's relation. A single permittivity is a mean over directions, and the single index and the reflectance follow from the mean electronic permittivity. The principal indices are listed lowest first, and the birefringence is their spread.", "Tensors have x along a and y in the plane of a and b, and a Born tensor is that of the atom at its site's listed position, with a row for each direction of the field. An element's sites are numbered in the structure's order.", "The listed frequencies are harmonic, at Γ and transverse, with each degenerate set given once. Stability away from Γ wasn't calculated.", "The remaining notes are on the crystal's structure and ground state.", "The gap in r²SCAN is typically 20 to 30% too narrow, by our tests."], "caution": "The crystal's structure or ground state is in some doubt; see the notes after the results.", "structure": {"cell": {"a": 6.222, "b": 11.983, "c": 7.246}, "sites": [["Zn", "8c", 0.1344, 0.0953, 0.1083], ["Se", "8c", 0.1098, 0.1425, 0.5439], ["O", "8c", 0.0185, 0.5933, 0.153], ["O", "8c", 0.1585, 0.5654, 0.5292], ["O", "8c", 0.1996, 0.233, 0.9666]], "relaxed_in": "r²SCAN", "starting_structure": "a measured one from the Crystallography Open Database"}, "values": {"static_permittivity": 9.0, "electronic_permittivity": 3.5, "ionic_permittivity": 5.5, "refractive_index": 1.87, "principal_refractive_indices": [1.763, 1.905, 1.937], "birefringence": 0.174, "reflectance_below_the_gap": 0.092, "electronic_polarisability_Å3_per_formula_unit": 7.32, "static_permittivity_tensor": [[12.3, 0, 0], [0, 8.96, 0], [0, 0, 5.75]], "electronic_permittivity_tensor": [[3.63, 0, 0], [0, 3.75, 0], [0, 0, 3.11]], "born_charges_e": [{"site": "Zn", "mean": 2.41, "tensor": [[2.59, -0.03, 0.24], [0.02, 2.53, -0.08], [-0.22, 0.04, 2.1]]}, {"site": "Se", "mean": 2.76, "tensor": [[2.95, 0.01, 0.57], [-0.38, 3.5, 0.1], [0.65, 0.26, 1.84]]}, {"site": "O1", "mean": -1.74, "tensor": [[-1.81, 0.43, -0.72], [0.17, -1.36, 0.49], [-0.05, 0.2, -2.05]]}, {"site": "O2", "mean": -1.81, "tensor": [[-2.41, -0.61, -0.4], [-0.92, -2.04, 0], [0.22, 0.38, -0.97]]}, {"site": "O3", "mean": -1.62, "tensor": [[-1.31, 0.4, 0.17], [0.59, -2.64, -0.37], [-0.03, 0.29, -0.92]]}], "infrared_active_frequencies_cm-1": [43, 67, 92, 99, 123, 125, 129, 143, 147, 148, 153, 166, 167, 189, 205, 207, 209, 231, 277, 291, 299, 320, 326, 335, 366, 395, 412, 471, 475, 504, 515, 516, 518, 663, 674, 685, 699, 717, 741, 794, 811, 825], "permittivity_that_each_adds": [0.0, 0.12, 0.08, 0.8, 0.02, 0.53, 0.2, 0.0, 0.17, 0.42, 0.1, 0.01, 0.01, 0.43, 0.23, 0.14, 0.25, 0.02, 0.1, 0.01, 0.0, 0.49, 0.03, 0.0, 0.06, 0.02, 0.0, 0.06, 0.01, 0.04, 0.28, 0.11, 0.04, 0.1, 0.16, 0.17, 0.03, 0.16, 0.01, 0.03, 0.01, 0.05], "other_optical_frequencies_cm-1": [45, 58, 77, 79, 83, 96, 98, 105, 105, 115, 117, 120, 121, 126, 131, 132, 135, 139, 146, 158, 159, 162, 162, 166, 168, 179, 191, 204, 211, 213, 222, 224, 224, 225, 234, 267, 278, 279, 281, 302, 315, 339, 340, 349, 354, 372, 383, 390, 401, 406, 423, 428, 435, 450, 497, 519, 520, 539, 539, 544, 660, 671, 676, 681, 694, 716, 744, 748, 786, 798, 810, 817, 823, 825, 862], "highest_polar_longitudinal_frequency_cm-1": 863}, "ground_state": {"method": "r²SCAN", "program": "dft", "energy_above_hull_meV_per_atom": 0, "magnetic_order": "none"}, "notes_on_the_results": {"notes": ["Of the 5.50 that the ions add to the mean permittivity, 0.80 comes from the vibration at 99 cm⁻¹ (kinetic energy 50% Zn, 30% Se and 21% O), 0.53 from that at 125 cm⁻¹ (39% O, 35% Zn and 26% Se) and 0.49 from that at 320 cm⁻¹ (79% O and 17% Zn). The lowest vibration that adds 0.1 or more is at 67 cm⁻¹ (64% Zn, 25% Se and 11% O), and adds 0.12. The polar vibrations' mean frequency, weighted by what each adds and taken over inverse squares, is 153 cm⁻¹.", "The lowest optical vibration's kinetic energy is 47% Se, 31% Zn and 22% O, and the highest one's 85% O and 14% Se.", "The structure's symmetry forbids piezoelectricity.", "The remaining notes are on the crystal's structure and ground state.", "Only estimates put some other structures of this formula higher, so one may still be lower. They rest partly on a stored DFT result in the DFT code's r²SCAN+rVV10, shifted by a fit to the scale of the DFT code's r²SCAN, and partly on a structure that a learned potential relaxed, and DFT didn't."]}, "run_times": {"this_property": ["r²SCAN DFPT Γ-point phonons, permittivity and Born charges with their ground state (40 atoms, 18 k-points, further k-points of its own for the field's response): 2.0 min on 16 vCPUs (AMD EPYC)."]}}